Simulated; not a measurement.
{"formula": "WMo2Cr", "space_group": "P4mm", "property": "magnetic ground state among collinear orders", "method": {"name": "r²SCAN", "program": "dft", "known_error": "On metals of V to Ni other than oxides and halides in our tests, it told rightly whether a magnet has a net moment or is an antiferromagnet in 82 of 96, made strong magnets' net moments 14% too large on average, and gave moments to 13 of 22 that have no magnetic order. Its competing phases and elements may have used any of our builds. Put on one zero, their energies agreed within 0.13 meV per atom in nine of ten, but about one magnetic run in fifty ended in another state."}, "notes": ["The moments are spins alone, and a site's is that within a sphere whose radius is about 0.4 of its atom's shortest bond.", "A label such as Mo1 counts that element's sites, in the structure's order.", "The values with spin–orbit coupling rest on a further run, with no atom moved and the spins started along c. All the others leave it out.", "Moments that are too large can reverse the polarisation's sign, as they do in iron.", "r²SCAN puts the magnetic metals Cr, Fe and Co too low in energy beside many of their compounds, so one that has been made can seem unstable, most of all where that element is among its competing phases.", "In our tests r²SCAN made most magnetic metals' net moments too large, a few by over half. A weak moment can be several times too large, and even a large one may not be real."], "caution": "Some of these results are doubtful; see the notes after them.", "values": {"magnetic_order": "ferromagnetic", "kind_of_order_is_decided_in_this_method": false, "net_moment_μB_per_formula_unit": 0.18, "magnetisation_T": 0.035, "site_moments_μB": {"W": -0.13, "Mo1": -0.17, "Mo2": 0.11, "Cr": 0.42}, "spin_polarisation_at_fermi_level_percent": -14, "with_spin_orbit": {"sizes_of_spin_moments_μB": {"Mo": 0.14, "Cr": 0.41}, "net_spin_moment_μB_per_formula_unit": 0.17}, "without_it_on_the_same_k_points": {"sizes_of_spin_moments_μB": {"Mo": 0.14, "Cr": 0.42}, "net_spin_moment_μB_per_formula_unit": 0.18}, "list_of_orders": [{"order": "parallel spins (0.1 μB on Mo and 0.2 μB on Cr)", "energy_meV_per_magnetic_atom": 0}, {"order": "no moments", "energy_meV_per_magnetic_atom": 6.7}]}, "structure": {"cell": {"a": 3.088, "c": 6.168}, "sites": [["W", "1a", 0, 0, 0], ["Mo", "1a", 0, 0, 0.483], ["Mo", "1b", 0.5, 0.5, 0.7393], ["Cr", "1b", 0.5, 0.5, 0.2406]], "relaxed_in": "r²SCAN", "starting_structure": "a calculated one from the Alexandria database"}, "ground_state": {"method": "r²SCAN", "program": "dft", "energy_above_hull_meV_per_atom": 119}, "notes_on_the_results": {"notes": ["By their coarse meshes of k-points, the list's energies can be several meV off.", "The polarisation is averaged over about 0.1 eV, and is negative since it favours the minority spin.", "The magnetic order is undecided, since the lowest states are too close to rank with confidence. The values are for one of them. DFT often gives a metal weak moments that the real one lacks, so this one's may not be real.", "This is the lowest state found from 13 collinear starts. The list's distances and energies, per Cr, are from rougher runs with fewer k-points, on the structure relaxed from parallel spins. With the two compared states relaxed and with the full k-points, the best other state lies 3.4 meV per Cr higher."]}}